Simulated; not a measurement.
{"formula": "Rb3TlCr2Br9", "space_group": "P-3m1", "property": "band gap", "method": {"name": "HSE06, without phonons or spin–orbit coupling", "program": "dft", "known_error": "In our tests HSE06 left no gap in two magnets that are measured to have one of about 1 eV or more."}, "notes": ["The calculation keeps the crystal's symmetry, so it could miss a gap that needs orbitals or charges to order, or atoms to pair.", "The remaining notes are on the crystal's structure and ground state.", "r²SCAN+U+rVV10 can choose the wrong magnetic order, or give one to a crystal that really has none."], "caution": "The crystal's structure or ground state is in some doubt; see the notes after the results.", "structure": {"cell": {"a": 7.502, "c": 10.107}, "sites": [["Rb", "1a", 0, 0, 0], ["Rb", "2d", "1/3", "2/3", 0.2913], ["Tl", "1b", 0, 0, 0.5], ["Cr", "2d", "1/3", "2/3", 0.8478], ["Br", "3e", 0.5, 0, 0], ["Br", "6i", 0.1732, 0.8268, 0.708]], "relaxed_in": "r²SCAN+U+rVV10 (U = 1 eV on Cr)", "starting_structure": "a calculated one from the Alexandria database"}, "values": {"band_gap_eV": 0.0, "sizes_of_the_largest_moments_within_atomic_spheres_μB": {"Cr": 3.28}}, "ground_state": {"method": "r²SCAN+U+rVV10", "program": "dft", "energy_above_hull_meV_per_atom": 63, "band_gap_eV": 0.0, "band_gap_with_spin_orbit_eV": 0.0, "magnetic_order": "antiferromagnetic", "kind_of_order_is_decided_in_this_method": false}, "notes_on_the_results": {"notes": ["The bands touch, cross or nearly do, so any gap is under 0.05 eV.", "The band edges aren't followed once the gap has closed, so how far the bands overlap or have crossed is unknown.", "The remaining notes are on the crystal's structure and ground state.", "The magnetic order is undecided, since the lowest states are too close to rank with confidence.", "In its magnetic order, a distortion strains the crystal by up to 0.9% and shifts atoms by up to 0.03 Å, which is averaged out in the structure that is given.", "The crystal comes out as a metal with its U, which suits insulators: a U favours moments, and an order of charges or orbitals that would open a gap can be missed."]}, "run_times": {"this_property": ["HSE06 single point with band energies, 4 runs (30 atoms, 9 k-points, spin-polarised): from 2.9 min (bands at 8 k-points) to 3.1 min (bands at 15 k-points) on 32 vCPUs (Intel Xeon), summing to 12 min.", "PBEsol+U single point (30 atoms, 4 k-points, spin-polarised): 24 s on 4 vCPUs (Intel Xeon).", "HSE06 single point (30 atoms, 9 k-points, spin-polarised): 64 s on 32 vCPUs (Intel Xeon).", "Together these used 7.0 vCPU-hours."]}}